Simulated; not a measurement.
{"formula": "Tl5LaCl8", "space_group": "I-4", "property": "band gap", "method": {"name": "HSE06, without phonons or spin–orbit coupling, but for the values that name the coupling", "program": "dft", "known_error": "In our tests on ten halides of Tl or Pb, HSE06 without spin–orbit coupling missed the measured gap by 0.3 eV on average, either way."}, "notes": ["The change that spin–orbit coupling makes to the gap is from HSE06 made self-consistent with it.", "In our tests on five halides of Tl or Pb, HSE06's gap with the coupling was 0.4 to 1.0 eV narrower than the measured one.", "Coordinates of k are in the reciprocal axes of the conventional cell."], "values": {"band_gap_eV": 4.29, "gap_type": "indirect", "valence_top_at": "zone-boundary point k = (0.5, 0.5, 0.5)", "conduction_bottom_at": "zone-boundary point k = (0.5, 0.5, 0)", "least_direct_gap_eV": 4.36, "least_direct_gap_at": "zone-boundary point k = (0.5, 0.5, 0)", "band_gap_with_spin_orbit_eV": 4.02, "least_direct_gap_with_spin_orbit_eV": 4.12}, "structure": {"cell": {"a": 9.177, "c": 9.438}, "sites": [["Tl", "2a", 0, 0, 0], ["Tl", "8g", 0.1131, 0.258, 0.6406], ["La", "2c", 0, 0.5, 0.25], ["Cl", "8g", 0.0686, 0.3313, 0.9911], ["Cl", "8g", 0.0743, 0.2019, 0.3216]], "relaxed_in": "r²SCAN+rVV10", "starting_structure": "a calculated one from the Alexandria database"}, "ground_state": {"method": "r²SCAN+rVV10", "program": "dft", "energy_above_hull_meV_per_atom": 9, "band_gap_eV": 3.71, "band_gap_with_spin_orbit_eV": 3.43, "magnetic_order": "none"}, "run_times": {"this_property": ["HSE06 single point with band energies, 2 runs (14 atoms): 11 s (2×2×2 k-mesh, bands at 2 k-points) and 15 s (16 k-points, bands at 4 k-points) on 16 vCPUs.", "HSE06+SOC single point with band energies (14 atoms, 2×2×2 k-mesh, bands at 2 k-points): 1.7 min on 16 vCPUs (Intel Xeon).", "Together these used 34 vCPU-minutes."]}}